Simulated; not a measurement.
{"formula": "C24H46Cl2P2Pt", "space_group": "P-1", "property": "Bader charges", "method": {"name": "r²SCAN+rVV10, with Bader's analysis of the density", "program": "our DFT code", "known_error": "In our tests on over 100 crystals, our DFT code's and VASP's mean charges of an element differed by 0.01 e in the median, and by about 0.3 e at most, in perchlorates, where our DFT code's match a calculation with all the electrons."}, "notes": ["Sites are numbered by element in the order of the structure's list, and are given only where an element's atoms differ by 0.05 e or more.", "A Bader charge is not an oxidation state: in a salt it's usually smaller, and in an alloy it also counts how the atoms share the space.", "Our own script averages the atoms' charges, and gives any maximum of the density on a bond between two like atoms of a non-metal or metalloid to those atoms.", "The values leave out spin–orbit coupling.", "The remaining notes are on the crystal's structure and ground state.", "In a crystal of molecules, the gap in r²SCAN+rVV10 was typically 35 to 45% narrower than by G₀W₀ in our tests.", "With spin–orbit coupling a gap in r²SCAN+rVV10 is usually too narrow, so it needn't be nearer the real one than the gap without."], "values": {"mean_charges_e": {"Pt": 0.21, "C": -0.14, "P": 1.83, "H": 0.01, "Cl": -0.53}, "charges_of_unlike_sites_e": {"C1": -0.57, "C2": 0.02, "C3": 0.02, "C4": 0.01, "C5": 0.01, "C6": -0.62, "C7": 0.02, "C8": -0.57, "C9": 0.08, "C10": 0.02, "C11": -0.02, "C12": -0.03, "H1": 0.0, "H2": 0.01, "H3": -0.02, "H4": 0.04, "H5": 0.03, "H6": 0.01, "H7": 0.04, "H8": 0.01, "H9": 0.0, "H10": -0.01, "H11": 0.01, "H12": 0.0, "H13": -0.01, "H14": -0.01, "H15": 0.03, "H16": 0.05, "H17": 0.0, "H18": 0.03, "H19": -0.01, "H20": 0.01, "H21": 0.02, "H22": 0.0, "H23": 0.0}, "mean_basin_volumes_Å3": {"Pt": 22.9, "C": 8.6, "P": 9.4, "H": 6.6, "Cl": 31.1}}, "structure": {"cell": {"a": 8.15, "b": 9.147, "c": 9.2, "alpha": 85.64, "beta": 65.56, "gamma": 87.02}, "sites": [["Pt", "1a", 0, 0, 0], ["C", "2i", 0.0086, 0.3428, 0.8024], ["C", "2i", 0.0193, 0.7876, 0.4273], ["C", "2i", 0.104, 0.2657, 0.6451], ["C", "2i", 0.0958, 0.5145, 0.2064], ["C", "2i", 0.1849, 0.8711, 0.3094], ["C", "2i", 0.2509, 0.6889, 0.8676], ["C", "2i", 0.257, 0.5275, 0.2494], ["C", "2i", 0.2956, 0.8028, 0.1479], ["C", "2i", 0.3384, 0.7821, 0.7105], ["C", "2i", 0.3853, 0.6529, 0.1602], ["C", "2i", 0.4089, 0.6803, 0.5727], ["C", "2i", 0.4881, 0.8767, 0.7085], ["P", "2i", 0.1423, 0.7896, 0.0493], ["H", "2i", 0.0017, 0.4365, 0.2937], ["H", "2i", 0.0602, 0.1404, 0.4771], ["H", "2i", 0.0613, 0.6949, 0.4867], ["H", "2i", 0.1113, 0.3667, 0.8446], ["H", "2i", 0.1428, 0.9813, 0.2821], ["H", "2i", 0.1417, 0.4633, 0.0919], ["H", "2i", 0.1416, 0.6266, 0.8639], ["H", "2i", 0.1815, 0.1722, 0.6683], ["H", "2i", 0.2025, 0.3402, 0.5574], ["H", "2i", 0.2088, 0.5373, 0.378], ["H", "2i", 0.2329, 0.8551, 0.6981], ["H", "2i", 0.2758, 0.8849, 0.3675], ["H", "2i", 0.3, 0.6185, 0.5683], ["H", "2i", 0.3332, 0.4234, 0.2257], ["H", "2i", 0.3492, 0.6086, 0.8802], ["H", "2i", 0.4018, 0.8794, 0.076], ["H", "2i", 0.4087, 0.1898, 0.2682], ["H", "2i", 0.4358, 0.9589, 0.7979], ["H", "2i", 0.4739, 0.6226, 0.0391], ["H", "2i", 0.4759, 0.7414, 0.4576], ["H", "2i", 0.4761, 0.6674, 0.2184], ["H", "2i", 0.445, 0.0655, 0.4087], ["H", "2i", 0.5069, 0.6007, 0.587], ["Cl", "2i", 0.2073, 0.1526, 0.0214]], "relaxed_in": "r²SCAN+rVV10", "starting_structure": "a measured one from the Crystallography Open Database"}, "ground_state": {"method": "r²SCAN+rVV10", "program": "our DFT code", "energy_above_hull_meV_per_atom": 54, "magnetic_order": "none"}, "run_times": {"this_property": ["Our DFT code, r²SCAN+rVV10 single point with Bader charges (75 atoms, 64 k-points): 40 s on 16 vCPUs (Intel Xeon)."]}}